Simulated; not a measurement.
{"formula": "Mn4NiPt5", "space_group": "Pmmm", "property": "magnetocrystalline anisotropy and orbital moments", "method": {"name": "r²SCAN with spin–orbit coupling, in the projected form, by second variation, summed by tetrahedra", "program": "dft", "known_error": "On 20 ferromagnetic metals in our tests, given their measured structures and orders, it had the measured easy direction for 16 and the anisotropy constant within a factor of two for 10, but another order can reverse its sign. r²SCAN has no unique form for spins that can tilt. On 60 random magnets with small cells, in the DFT code but with smearing, older PAW data and coarser k-meshes, the spin–orbit part in its multicollinear form, which we trust less, differed from the projected form's by a median of 21%, and had the other sign for 6. In the projected form, second variation came within 10% of self-consistent runs for 56 of the 58 of those that had both."}, "notes": ["With so heavy an element, second variation can be a third off a self-consistent result.", "The anisotropy is for 0 K, and includes the dipolar energy. We haven't tested the orbital moments against measurements.", "The remaining notes are on the crystal's structure and ground state.", "r²SCAN can give a metal moments that are too large, or that the real one lacks, and can choose the wrong order.", "r²SCAN's large moments on Mn made several metals' volumes over 5% too large in our tests."], "structure": {"cell": {"a": 2.807, "b": 3.653, "c": 14.01}, "sites": [["Mn", "2q", 0, 0, 0.193], ["Mn", "2q", 0, 0, 0.3981], ["Ni", "1a", 0, 0, 0], ["Pt", "1h", 0.5, 0.5, 0.5], ["Pt", "2t", 0.5, 0.5, 0.0967], ["Pt", "2t", 0.5, 0.5, 0.2979]], "relaxed_in": "r²SCAN", "starting_structure": "a calculated one from the Alexandria database"}, "values": {"anisotropy_constant_MJ_per_m3": 4.49, "anisotropy_energy_meV_per_magnetic_atom": 0.8, "easy_axis": "c", "hard_axis": "a", "direction_is_clear_of_the_k_point_error": true, "orbital_moments_μB": {"spins along c": {"Mn1": 0.027, "Mn2": 0.02, "Ni": 0.027}, "spins along b": {"Mn1": 0.028, "Mn2": 0.025, "Ni": 0.036}}}, "ground_state": {"method": "r²SCAN", "program": "dft", "energy_above_hull_meV_per_atom": 13, "magnetic_order": "antiferromagnetic"}, "notes_on_the_results": {"notes": ["In the calculated order, spins are parallel out to 2.70 Å, and opposed in all of the Mn1–Mn1 pairs at 2.81 Å and in all of the Mn2–Mn2 pairs at 2.81 Å. An element's sites are numbered as they come in the structure. The real crystal's pattern can be another.", "Spin–orbit coupling is added to the collinear state by second variation. In r²SCAN the spin moments within atomic spheres are Mn1 ±3.97, Mn2 ±4.03, Ni ±0.99 μB. The magnetic atoms are taken to be those of Mn1, Mn2 and Ni.", "The easiest direction is c. Spins along b cost 0.80 meV per magnetic atom more, and along a, the hardest, 1.62. The barrier between the first two is K = 4.49 MJ/m³, to within about 0.16 from the k-points and how they are summed.", "In meV per magnetic atom, the energy along b less that along c is made of +0.82 from spin–orbit coupling in second variation with smearing, +0.04 from removing the smearing and −0.05 from the dipolar fields between the atoms (without a sample's shape). Half the change in each element's spin–orbit energy is Mn +0.27, Ni −0.02, Pt +0.61. That splits what two elements cause together equally between them, and would add up to the first part if second order were exact.", "Orbital moments are means over a site's atoms, projected on orthogonalised (Löwdin) atomic orbitals, in second variation, and positive where parallel to the atom's spin.", "The dipolar part is summed over the spin density of the run without spin–orbit coupling. It leaves out each atom's field on itself, taking an atom to be all the points that lie nearest to it.", "In its projected form, r²SCAN sees the spin density only along the direction that is being tested, so a tilt of the spins away from that direction has no exchange field.", "By the DFT code's own check, the state without spin–orbit coupling may be unstable. No lower one was sought, and it could have another anisotropy.", "The finest k-mesh has 1,120 points. The directions' energies are summed on it by tetrahedra, which have no smearing but converge more slowly with the k-mesh. The density, the spin and orbital moments and the elements' shares have a Gaussian smearing of 0.1 eV. The PAW data and the cutoff, of 627 eV, are the defaults of the DFT code."]}, "run_times": {"this_property": ["r²SCAN single point (20 atoms, 140 k-points, spin-polarised): 95 s on 8 vCPUs (Intel Xeon).", "NumPy and SciPy, dipolar sum over the spin density: 16 s on 8 vCPUs (Intel Xeon).", "r²SCAN single point with force-theorem magnetic anisotropy, continued from the converged state, 2 runs (20 atoms, 140 k-points, spin-polarised): 5.7 min and 17 min (1,120-point k-mesh for the non-self-consistent bands) on 8 vCPUs (Intel Xeon).", "Together these used 3.3 vCPU-hours."]}}